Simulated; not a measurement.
{"formula": "NdB4", "space_group": "P4/mbm", "property": "relaxed structure and ground state", "method": {"name": "PBEsol", "program": "VASP 6.6.1", "in_general": "The crystal is relaxed with density functional theory in VASP, a plane-wave PAW code, using PBEsol, a GGA functional, with spin. DFT starts from a learned potential's guess (PET-MAD or PET-OMat) where that lies near the starting structure, and from the starting structure too where the guess goes far. A few collinear magnetic orders are tried wherever a moment survives, and the relaxation keeps the starting symmetry unless such an order lowers it. All this is at 0 K, for perfectly ordered crystals, without zero-point energy, spin–orbit coupling, a Hubbard U or long-range dispersion forces. VASP gives the energies, forces and stresses, and our own optimiser moves the atoms and the cell, with the stress corrected for the finite cutoff.", "caveats": ["Holding 4f in the core can leave false steps in formation energy against La and Lu, which keep it in the valence. We haven't measured them in PBEsol. A frozen 4f shell overstates the lanthanides' contraction. In our r²SCAN tests against measured cells, insulators' volumes were typically 2% too large with Pr or Nd and 1 to 2% too small with Dy to Tm, against 0.5% too large with Y, La or Lu.", "Our PAW files hold the 4f electrons of Nd in the core, as those of a trivalent ion, so its 4f moments and levels are left out unless a method treats that shell by name."]}, "notes": ["Nd is calculated as trivalent, with its 4f electrons held in the core, so their moment and levels are left out.", "Holding 4f in the core can leave false steps in formation energy against La and Lu, which keep it in the valence. We haven't measured them in PBEsol. A frozen 4f shell overstates the lanthanides' contraction. In our r²SCAN tests against measured cells, insulators' volumes were typically 2% too large with Pr or Nd and 1 to 2% too small with Dy to Tm, against 0.5% too large with Y, La or Lu."], "values": {"volume_Å3_per_atom": 10.56, "density_g_per_cm3": 5.9, "formation_energy_eV_per_atom": -0.592, "band_gap_eV": 0.0, "magnetic_order_without_4f_moments": "none"}, "structure": {"cell": {"a": 7.19, "c": 4.086}, "sites": [["Nd", "4g", 0.1836, 0.6836, 0], ["B", "4e", 0, 0, 0.2047], ["B", "4h", 0.4122, 0.9122, 0.5], ["B", "8j", 0.0389, 0.1746, 0.5]], "relaxed_in": "PBEsol", "starting_structure": "a measured one from the Crystallography Open Database", "before_relaxation": {"space_group": "P4/mbm", "cell": {"a": 7.178, "c": 4.1}, "sites": [["Nd", "4g", 0.1831, 0.6831, 0], ["B", "4e", 0, 0, 0.2053], ["B", "4h", 0.4114, 0.9114, 0.5], ["B", "8j", 0.0392, 0.1749, 0.5]]}}, "measured": ["Measured at an unlisted temperature: a = 7.178 Å and c = 4.100 Å (Journal of Alloys and Compounds 316, 4, 2001; COD 1511491). The relaxed volume is the same. In the measured cell, the relaxed fractional coordinates put every atom within 0.01 Å of its measured place."], "notes_on_the_results": {"notes": ["Relaxed NdB₄: space group P4/mbm, 20 atoms in the primitive cell, 10.56 Å³ per atom, 5.90 g/cm³", "Neighbours: Nd has 18 B at 2.76 to 3.09 Å and 5 Nd (4 at 3.72 and 1 at 3.73 Å). B1 has 5 B (1 at 1.67 and 4 at 1.76 Å) and 4 Nd at 2.76 Å. B2 has 3 B (2 at 1.74 and 1 at 1.78 Å) and 6 Nd (4 at 2.91 and 2 at 3.09 Å). B3 has 5 B (1 at 1.74, 2 at 1.76 and 2 at 1.82 Å) and 4 Nd (2 at 2.79 and 2 at 2.86 Å).", "Formation energy: −0.592 eV per atom, from double hcp Nd (space group P6_3/mmc) and α-rhombohedral B (space group R-3m).", "Magnetism: no moments survive from a start with parallel spins. Nd's 4f moment is left out, since its 4f electrons are held in the core.", "Band gap (PBEsol): none, so it is a metal. Its electrons could fill whole bands, but these overlap the next by at least 0.86 eV. The density of states at the Fermi level, averaged over about 0.1 eV, is 0.09 per eV per atom."]}, "run_times": {"this_calculation": ["The learned potential PET-OMat, first guess at the structure, which DFT may not use (20 atoms): 8 s on 4 vCPUs (AMD EPYC).", "VASP, PBEsol single point, 2 runs (20 atoms): 30 s (24 k-points, spin-polarised, light settings) and 32 s (216 k-points) on 32 vCPUs.", "The learned potential PET-OMat, finite-difference Hessian to precondition DFT's relaxation, 2 runs (20 atoms): 9 to 10 s each on 4 vCPUs (Intel Xeon).", "VASP, PBEsol relaxation, 2 runs (20 atoms, 3 steps): 49 s (90 k-points) and 76 s (216 k-points) on 32 vCPUs (Intel Xeon).", "VASP, PBEsol single point with band energies (20 atoms, 216 k-points, bands at 77 k-points): 54 s on 32 vCPUs (Intel Xeon).", "Together these used 2.2 vCPU-hours."]}}